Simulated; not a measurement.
{"formula": "Mg2AgGa5", "space_group": "I4/mmm", "property": "orbital make-up of the electronic states", "method": {"name": "r²SCAN, with Löwdin's projections of the states", "program": "our DFT code", "known_error": "In our tests on 61 crystals, our DFT code and VASP agreed within 0.05 eV on a centre and 1 point on a share nine times in ten, but another choice of orbitals often changes a share by 10 to 60% of itself, and typically moves a centre by 0.1 eV, or by 0.3 for an early metal's d and 0.7 for a metal's p."}, "notes": ["Our DFT code projects the states on free atoms' orbitals, made orthogonal by Löwdin's method, and our own script averages over energy, so counts and shares are approximate.", "A shell's centre is the mean energy of the middle 80% of its filled states, over all its element's atoms, and its marks are the means around their 10% and 90% points. Its count includes its share of the bonds, so a formally empty shell has one too.", "Energies are from the Fermi level, and states are counted down to −12 eV, or −17 for Ga 4s and Ga 4p. A shell may have gaps between its marks, so its centre is a mean and needn't be a level. Weight in a distant band can pull a mark far out, and the centre too.", "Densities of states are of both spins, and are converged to about 5%, except beside narrow peaks and in dips. Those at the Fermi level are averaged over about 0.1 eV, so beside a steep edge they take in its tail.", "The rest of the states lies in shells that aren't named, such as most elements' outer s, or in no orbital, as between the atoms. Most metals' empty p shells aren't projected on, so their neighbours' counts and shares take in part of that weight."], "values": {"filled_shells": {"Ag 4d": {"electrons_per_atom": 9.8, "centre_eV": -5.3, "lower_mark_eV": -6.1, "upper_mark_eV": -4.2}, "Ga 4s": {"electrons_per_atom": 1.4, "centre_eV": -5.74, "lower_mark_eV": -9.5, "upper_mark_eV": -1.2}, "Ga 4p": {"electrons_per_atom": 2.3, "centre_eV": -3.66, "lower_mark_eV": -8.2, "upper_mark_eV": -0.6}}, "states_at_the_fermi_level_per_eV_per_atom": 0.39, "mean_states_per_eV_per_atom_in_ranges_from_the_fermi_level": {"−1.5 to 0 eV": 0.36, "−0.3 to 0 eV": 0.4, "0 to 0.3 eV": 0.36, "0 to 1.5 eV": 0.38}, "shares_at_the_fermi_level_percent": {"Ga 4p": 63, "Ga 4s": 21, "Ag 4d": 2, "the rest": 14}, "states_at_the_fermi_level_per_eV_per_atom_of_its_element": {"Ag 4d": 0.067, "Ga 4s": 0.13, "Ga 4p": 0.39}}, "structure": {"cell": {"a": 5.123, "c": 11.24}, "sites": [["Mg", "4e", 0, 0, 0.2512], ["Ag", "2a", 0, 0, 0], ["Ga", "2b", 0, 0, 0.5], ["Ga", "8g", 0, 0.5, 0.1195]], "relaxed_in": "r²SCAN", "starting_structure": "a calculated one from the Alexandria database"}, "ground_state": {"method": "r²SCAN", "program": "our DFT code", "energy_above_hull_meV_per_atom": 138, "magnetic_order": "none"}, "notes_on_the_results": {"notes": ["Within 1.5 eV of the Fermi level the density of states, per eV and atom and averaged over about 0.1 eV, is highest (0.42) at −1.20 eV. Within 1.5 eV of the Fermi level it is lowest (0.28) at the lower end of that range."]}, "run_times": {"this_property": ["Our DFT code, r²SCAN single point with density of states (8 atoms, 8×8×8 k-mesh, 14×14×14 k-mesh for the density of states): 26 s on 16 vCPUs (Intel Xeon)."]}}